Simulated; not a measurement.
{"formula": "LaPdZn2Ga", "space_group": "Imm2", "property": "Bader charges", "method": {"name": "r²SCAN, with Bader's analysis of the density", "program": "our DFT code", "known_error": "In our tests on over 100 crystals, our DFT code's and VASP's mean charges of an element differed by 0.01 e in the median, and by about 0.3 e at most, in perchlorates, where our DFT code's match a calculation with all the electrons."}, "notes": ["Sites are numbered by element in the order of the structure's list, and are given only where an element's atoms differ by 0.05 e or more.", "A Bader charge is not an oxidation state: in a salt it's usually smaller, and in an alloy it also counts how the atoms share the space.", "Our own script averages the atoms' charges, and gives any maximum of the density on a bond between two like atoms of a non-metal or metalloid to those atoms.", "Electrons between the atoms, as in an electride, count as an atom's unless the density has a maximum there."], "structure": {"cell": {"a": 4.465, "b": 4.517, "c": 9.664}, "sites": [["La", "2a", 0, 0, 0], ["Pd", "2b", 0, 0.5, 0.2576], ["Zn", "2a", 0, 0, 0.6299], ["Zn", "2b", 0, 0.5, 0.7494], ["Ga", "2a", 0, 0, 0.3741]], "relaxed_in": "r²SCAN", "starting_structure": "a calculated one from the Alexandria database"}, "values": {"mean_charges_e": {"La": 1.55, "Pd": -0.87, "Zn": -0.21, "Ga": -0.26}, "charges_of_unlike_sites_e": {"Zn1": -0.17, "Zn2": -0.25}, "mean_basin_volumes_Å3": {"La": 22.7, "Pd": 21.7, "Zn": 17.2, "Ga": 18.7}}, "ground_state": {"method": "r²SCAN", "program": "our DFT code", "energy_above_hull_meV_per_atom": 61, "magnetic_order": "none"}, "run_times": {"this_property": ["Our DFT code, r²SCAN single point with Bader charges (5 atoms, 972 k-points): 21 s on 4 vCPUs (AMD EPYC)."]}}